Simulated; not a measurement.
{"material": "amorphous Zr₆₃Al₃₇ oxide", "nominal_atomic_percent": {"Al": 13.14, "O": 64.48, "Zr": 22.38}, "how_its_cells_were_made": "The learned potential PET-MAD-S 1.6 cooled 6 melts of about 101 atoms (starting temperature 3300 to 4000 K) at 72 to 88 K/ps, with its pressure corrected to DFT's, to 45% of their starting temperature, and then to 300 K in a few ps. VASP, in r²SCAN+rVV10 without spin, then relaxed each glass's atoms and volume at 0 K. Springs kept the hot anions from pairing. So fast a quench leaves more disorder than a real glass has, and the composition may really crystallise or unmix.", "cell": "Number 2 of 6. One cell's values scatter about the glass's.", "atoms_in_the_cell": {"Al": 12, "O": 62, "Zr": 22}, "structure": {"method": "A learned potential's quench, last relaxed in r²SCAN+rVV10 by our DFT code.", "cubic_cell_side_angstrom": 10.508, "positions_angstrom": {"Al": [[2.55, 3.53, 9.9], [1.11, 0.96, 0.95], [5.16, 5.1, 8.25], [5.74, 8.15, 7.18], [2.1, 0.99, 5.06], [3.13, 1.44, 7.77], [6.57, 5.9, 5.55], [9.16, 0.49, 5.0], [8.55, 3.81, 5.22], [7.65, 2.94, 8.07], [6.74, 4.06, 2.36], [10.34, 4.59, 0.61]], "O": [[6.8, 4.35, 8.64], [5.5, 6.41, 9.61], [2.02, 0.02, 7.83], [6.83, 4.17, 5.56], [2.25, 1.75, 3.46], [7.64, 0.11, 4.1], [2.33, 6.41, 0.18], [2.77, 7.13, 5.48], [2.32, 4.2, 4.09], [7.22, 8.86, 6.47], [5.06, 4.57, 2.71], [4.47, 1.15, 8.83], [8.15, 10.45, 1.35], [5.69, 10.13, 0.85], [2.78, 7.16, 8.19], [10.29, 0.15, 0.02], [5.91, 6.43, 7.12], [2.32, 10.31, 1.39], [7.55, 7.73, 0.06], [0.15, 4.5, 2.32], [8.34, 7.75, 2.67], [0.25, 8.69, 1.99], [1.0, 5.32, 7.16], [7.76, 1.55, 9.25], [5.36, 2.2, 3.94], [10.17, 4.55, 4.83], [3.62, 9.03, 10.09], [9.12, 0.33, 6.83], [8.89, 3.82, 10.45], [7.99, 4.67, 3.43], [0.61, 8.31, 9.95], [5.78, 7.06, 4.47], [0.33, 6.92, 4.23], [10.48, 2.03, 1.74], [6.7, 1.79, 6.99], [0.93, 4.46, 9.74], [6.6, 5.05, 0.93], [7.33, 2.43, 1.87], [8.93, 3.51, 7.02], [5.52, 9.49, 3.51], [8.79, 9.29, 8.79], [4.49, 8.88, 6.26], [4.52, 4.22, 6.81], [0.29, 0.46, 4.24], [9.22, 6.49, 8.43], [4.49, 7.37, 1.51], [9.54, 6.21, 0.79], [2.38, 9.71, 5.01], [2.49, 8.04, 3.01], [8.2, 6.66, 5.4], [9.39, 9.0, 4.97], [2.35, 2.93, 8.17], [3.58, 1.45, 6.06], [2.96, 4.0, 1.19], [10.39, 1.87, 8.73], [4.64, 1.73, 1.6], [9.06, 2.27, 4.52], [2.25, 1.85, 10.47], [4.06, 4.41, 9.51], [5.95, 9.13, 8.61], [0.48, 8.42, 7.16], [1.04, 2.29, 5.83]], "Zr": [[1.53, 5.59, 5.23], [0.47, 3.3, 7.46], [5.55, 8.29, 0.02], [8.77, 1.75, 0.54], [7.41, 8.56, 4.23], [0.03, 10.44, 8.44], [5.28, 2.7, 5.9], [4.42, 5.44, 0.79], [0.73, 8.94, 3.9], [3.93, 0.52, 0.12], [0.4, 2.84, 3.69], [7.31, 0.01, 7.94], [9.42, 6.02, 3.07], [9.23, 8.76, 0.63], [6.3, 0.7, 2.53], [2.25, 8.25, 0.97], [4.1, 8.24, 4.19], [7.77, 5.72, 9.96], [2.59, 8.65, 6.98], [9.07, 7.84, 6.94], [1.1, 6.52, 9.0], [3.68, 3.07, 2.83]]}}, "density": {"method": "The volume that VASP's r²SCAN+rVV10 gave after the learned potential's quench.", "known_error": "It was 4% from the measured density (root mean square) in 45 oxide glasses and dense films.", "g_per_cm3": 4.76}, "thermal_conductivity": {"method": "Calculated by the harmonic theory of Allen and Feldman, in r²SCAN+rVV10 without spin, by our plane-wave PAW DFT code. That relaxed the cell's atoms again at its volume, to 0.003 eV/Å, and found its force constants by perturbation theory, at 500 eV and Γ. They were interpolated to 4×4×4 wavevectors, with the long-ranged forces of the Born charges. A mode's diffusivity sums its couplings to the others by the heat flux, and we gave that sum's delta function a Gaussian's standard deviation of 1.3 meV, which is four spacings of the lower half of the modes. The modes have Bose–Einstein statistics, and the structure is frozen at every temperature. Anharmonicity, the long free paths of sound waves, any electrons' heat and a film's interfaces are left out.", "known_error": "It usually reads low, and it failed its check on films. For about 55 bulk oxide glasses at room temperature, it gave a median 0.8 of the measured value, and 0.65 to 1.1 for eight in ten. About a quarter of those were measured as diffusivities, which we multiplied by our own heat capacities. For 19 oxide and nitride films the median was 0.8 too, but that range was 0.5 to 1.6, and it predicted the changes between one laboratory's films no better than assuming none. In–Zn and In–Ga–Zn oxides read 0.45 to 0.75, and no oxide of Hf or Zr could be checked. Other temperatures are nearly unchecked, and the cold values can be much lower still, as Si₃N₄'s was at 100 K.", "at_300_k_w_per_m_k": 1.03, "along_x_y_and_z_at_300_k_w_per_m_k": [1.01, 1.12, 0.978], "by_temperature_w_per_m_k": {"100 K": 0.461, "150 K": 0.677, "200 K": 0.836, "250 K": 0.95, "300 K": 1.03, "400 K": 1.14, "500 K": 1.2, "600 K": 1.23}}, "dielectric_response": {"method": "Perturbation theory in r²SCAN+rVV10 by our DFT code, on a shifted 2×2×2 mesh, with the ions' part from the harmonic modes at Γ. One soft mode can dominate that part in a cell.", "known_error": "These weren't themselves checked against measurements. In 356 oxide cells both constants were a median 2% above those of a method in VASP, whose static constant erred by about 25% against measured oxides. That one was 1.6 to 1.8 times too high for five of nine films with much La or Zr, and only 0.4 to 0.6 of the four highest measured constants, those of Nb₂O₅, SrTa₂O₆, LaLuO₃ and a bismuth borate.", "electronic_dielectric_constant": 4.06, "static_dielectric_constant": 17.7, "mean_born_charges_e": {"Al": 2.99, "O": -2.34, "Zr": 4.96}}, "run_times": ["r²SCAN+rVV10 relaxation, perturbation theory with a field and Allen–Feldman sums in our DFT code (96 atoms): 438 s on 16 vCPUs (AMD EPYC)."]}